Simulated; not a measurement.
{"kind": "a ferroelectric domain wall in a random alloy", "material": "Al₀.₄₁₇Ga₀.₅₈₃N", "phase": "wurtzite (P6₃mc), whose non-polar parent has flat hexagonal layers. That phase is assumed, and needn't be the stable one, nor switch in practice", "condition": "on its own relaxed lattice", "wall": "180° wall on (10-10), the zigzag inversion boundary IDB*", "method": "Plane-wave PAW DFT at 0 K, with no applied field and no zero-point energy, in our DFT code, whose builds are named with the runs below. The main method is r²SCAN+rVV10, on whose forces the structures were relaxed. The periodic cell has 216 sites and two walls, and is 25 Å long. It holds one random arrangement (number 1), with the guests spread evenly over the planes, and its lattice is the single domain's, relaxed in the host's shape. The wall's energy is the mean of four walls, from two cells in which the domains have changed places, so that the alloy's local preference for either domain cancels. One wall was then put at four places, 2.7 Å apart, which climbing elastic bands join, with the wall held flat, so that all the rows of atoms in one plane reverse together. A wall that moves row by row meets lower barriers. The learned potential PET-MAD proposed starts and steps. It relaxed 6 shaken copies of each single domain, 11 of each place of the wall and several starting paths for each band, and DFT tried the lowest. A copy of a single domain in which a row had reversed wasn't counted, though in a rich alloy one can be lower. The values in r²SCAN, PBEsol, LDA and HSE06 are single points on the main method's structures, stretched as each one's lattice of the pure host is, which tend to agree better than separate relaxations would. In a rich alloy the pure host's stretch leaves the other methods under stress. VASP 6.6.1 repeated the main method's points, with its own PAW potentials at 600 eV, and a roughly converged run put another spin state of one structure 3.8 eV higher. Our DFT code's energies are on a shifted 2×2×1 k-mesh, at a cutoff of 540 eV (510 in HSE06). Its search for lower electronic states was on for each of those points, which were closed shells, without spin.", "numerical_checks": "One arrangement in a small cell is only a sample. Along one series of AlScN the wall's energy strayed from a smooth trend by up to about 20%. Barriers hold only for the cell that is named, since in AlN eight lone defects' effects on one changed by 100% of their mean size, on average, in a cell of twice the area.", "series": ["The 180° wall on (10-10), the zigzag inversion boundary IDB*, in AlN alloyed with Ga, in arrangement 1, changing the share of its Al that is replaced", "The 180° wall on (10-10), the zigzag inversion boundary IDB*, in AlN with about 58% of its Al replaced, in arrangement 1, changing the guests"], "lab_check": "No measured barrier or binding energy was found, nor any directly measured wall energy, so those are unchecked. The main method met five of six marks on walls' structure and gap, which were set beforehand. At GaN's (10-10) wall one domain's Ga layers lie 7.5 pm along c from the other's N layers, against a measured 8 ± 1 (7% less), and the wall expands by 4.7 pm, against 0 ± 4, which is the miss (1.7% of the planes' spacing; Labat et al., doi:10.1021/acsnano.5b03857). That plane is lower than (11-20), as is seen. The gap there is unchanged within 0.4%, where luminescence suggests a fall of 0.55% (arXiv:1607.04036). That met its mark only barely, so small changes of a gap shouldn't be trusted. In GaN with 31% Sc, the steps between facing columns are 2% larger for the metals, and 15% smaller for N, than those imaged in a film that its authors modelled at that share (arXiv:2312.08645).", "wall_energy_mJ_per_m2": {"r²SCAN+rVV10": 318, "r²SCAN": 302, "PBEsol": 301, "LDA": 320, "HSE06": 298, "r²SCAN+rVV10 in VASP": 321}, "mean_barrier_of_the_three_steps_in_both_directions_mJ_per_m2": {"r²SCAN+rVV10": 565, "r²SCAN": 563, "PBEsol": 525, "LDA": 552, "HSE06": 564, "r²SCAN+rVV10 in VASP": 571}, "agreement": "The methods agree on the sign of the wall's energy, and span 7% of the largest value. The methods agree on the sign of the mean barrier to one step of the wall, and span 7% of the largest value.", "frame": "The wall lies in the xy plane, with the domain A above it and B below, and a step moves it upwards, so that B grows. From the non-polar parent, A's cations are shifted against its anions towards +x, and B's towards −x, and at a 90° wall both towards +z as well. A row is a line of atoms along x.", "steps": [{"band": 1, "cations_in_the_rows_that_reverse": {"Ga": 7, "Al": 5}, "barrier_upwards_and_downwards_eV": {"r²SCAN+rVV10": [3.301, 3.27], "r²SCAN": [3.296, 3.266], "PBEsol": [3.076, 3.049], "LDA": [3.191, 3.17], "HSE06": [3.297, 3.269], "r²SCAN+rVV10 in VASP": [3.333, 3.299]}}, {"band": 2, "cations_in_the_rows_that_reverse": {"Al": 5, "Ga": 7}, "barrier_upwards_and_downwards_eV": {"r²SCAN+rVV10": [3.388, 3.441], "r²SCAN": [3.387, 3.441], "PBEsol": [3.168, 3.219], "LDA": [3.287, 3.332], "HSE06": [3.39, 3.446], "r²SCAN+rVV10 in VASP": [3.426, 3.485]}}, {"band": 3, "cations_in_the_rows_that_reverse": {"Al": 5, "Ga": 7}, "barrier_upwards_and_downwards_eV": {"r²SCAN+rVV10": [3.48, 3.478], "r²SCAN": [3.474, 3.469], "PBEsol": [3.244, 3.241], "LDA": [3.361, 3.35], "HSE06": [3.468, 3.452], "r²SCAN+rVV10 in VASP": [3.521, 3.52]}}], "in_r²SCAN+rVV10": {"lattice_Å": {"a": 3.145, "c": 5.099}, "shift_between_the_domains_as_a_share_of_the_pure_host's": 1.057, "wall's_area_in_the_cell_Å2": 96.2, "pure_host's_wall_energy_mJ_per_m2": 257, "bonds_and_charges": {"about": "An ion's neighbours are the counter-ions within 1.27 times the mean of its three shortest bonds.", "in_a_single_domain": {"Al": {"ions_by_number_of_neighbours": {"4": 45}, "shortest_mean_longest_bond_Å": [1.878, 1.892, 1.906], "least_and_most_Bader_charge": [2.5, 2.5]}, "N": {"least_and_most_Bader_charge": [-2.49, -1.68]}, "Ga": {"ions_by_number_of_neighbours": {"4": 63}, "shortest_mean_longest_bond_Å": [1.928, 1.943, 1.968], "least_and_most_Bader_charge": [1.66, 1.67]}}, "within_2.9_Å_of_the_walls": {"Al": {"ions_by_number_of_neighbours": {"4": 20}, "shortest_mean_longest_bond_Å": [1.863, 1.887, 1.924], "least_and_most_Bader_charge": [2.5, 2.5]}, "N": {"least_and_most_Bader_charge": [-2.3, -1.68]}, "Ga": {"ions_by_number_of_neighbours": {"4": 28}, "shortest_mean_longest_bond_Å": [1.91, 1.937, 2.005], "least_and_most_Bader_charge": [1.66, 1.69]}}}}, "gap_on_the_k-mesh,_which_misses_Γ,_in_a_single_domain_and_with_the_walls_eV": {"r²SCAN+rVV10": [4.08, 4.08], "HSE06": [4.95, 4.93]}, "structure_in_r²SCAN+rVV10": {"about": "The atoms within 2.9 Å of the plane where the domains were joined, in Å.", "cell": [[10.198, 0.0, 0.0], [0.0, 9.434, 0.0], [-0.018, 1.573, 24.59]], "atoms": ["Ga -0.373 6.293 -1.817", "N 2.829 6.328 -1.814", "Al -0.361 -0.015 -1.831", "N 2.775 -0.045 -1.860", "Ga -0.397 3.153 -1.825", "N 2.807 3.146 -1.879", "Al 4.724 6.284 -1.808", "N 7.892 6.247 -1.808", "Ga 4.718 -0.013 -1.810", "N 7.953 0.031 -1.816", "Ga 4.750 3.155 -1.818", "N 7.850 3.152 -1.835", "Al 2.177 7.862 -0.955", "N 0.258 7.894 -0.939", "Ga 2.187 1.564 -0.981", "N 0.208 1.541 -0.971", "Ga 2.200 4.721 -0.960", "N 0.221 4.714 -0.903", "Ga 7.312 7.868 -0.959", "N 5.331 7.823 -0.952", "Al 7.321 1.574 -0.950", "N 5.406 1.564 -0.962", "Al 7.273 4.705 -0.950", "N 5.351 4.758 -0.926", "Al 0.339 7.862 0.953", "N 2.259 7.856 0.926", "Ga 0.294 1.573 0.974", "N 2.273 1.576 0.949", "Al 0.338 4.716 0.972", "N 2.245 4.716 0.974", "Ga 5.436 7.848 0.978", "N 7.412 7.898 0.982", "Ga 5.460 1.577 0.967", "N 7.465 1.574 0.944", "Al 5.459 4.721 0.954", "N 7.374 4.672 0.935", "Ga 2.881 9.428 1.835", "N -0.284 9.385 1.866", "Ga 2.901 3.146 1.841", "N -0.299 3.189 1.858", "Ga 2.913 6.290 1.832", "N -0.249 6.292 1.793", "Al 8.025 9.446 1.825", "N 4.815 9.437 1.844", "Al 8.010 3.146 1.821", "N 4.842 3.182 1.814", "Ga 8.008 6.273 1.821", "N 4.862 6.242 1.869"]}, "run_times": ["r²SCAN+rVV10 relaxation of the unit cell in our DFT code, with starts or steps proposed by the learned potential PET-MAD, and its Berry phases (4 atoms): 26 s on 8 vCPUs (AMD EPYC).", "r²SCAN+rVV10 relaxations and elastic bands of a clean wall in our DFT code, with starts or steps proposed by the learned potential PET-MAD (36 atoms): 259 s on 8 vCPUs (AMD EPYC).", "r²SCAN+rVV10 single points in our DFT code, with a search for lower electronic states, 2 runs (36 to 216 atoms): 39 to 1,231 s each on 8 vCPUs (AMD EPYC).", "r²SCAN+rVV10 relaxations of the alloy's two single domains, in our DFT code, with starts or steps proposed by the learned potential PET-MAD (216 atoms): 346 s on 8 vCPUs (AMD EPYC).", "r²SCAN+rVV10 relaxations of the alloy with the wall at one place, in our DFT code, with starts or steps proposed by the learned potential PET-MAD, 5 runs (216 atoms): 240 to 270 s each on 8 vCPUs (AMD EPYC).", "r²SCAN+rVV10 elastic bands of one step of the wall, in our DFT code, with starts or steps proposed by the learned potential PET-MAD, 3 runs (216 atoms): 1,259 to 1,483 s each on 8 vCPUs (AMD EPYC).", "r²SCAN relaxation of the unit cell in our DFT code, with starts or steps proposed by the learned potential PET-MAD, and its Berry phases (4 atoms): 22 s on 8 vCPUs (AMD EPYC).", "r²SCAN single points in our DFT code, with a search for lower electronic states (216 atoms): 690 s on 8 vCPUs (AMD EPYC).", "PBEsol relaxation of the unit cell in our DFT code, with starts or steps proposed by the learned potential PET-MAD, and its Berry phases (4 atoms): 20 s on 8 vCPUs (AMD EPYC).", "PBEsol single points in our DFT code, with a search for lower electronic states (216 atoms): 462 s on 8 vCPUs (AMD EPYC).", "LDA relaxation of the unit cell in our DFT code, with starts or steps proposed by the learned potential PET-MAD, and its Berry phases (4 atoms): 17 s on 8 vCPUs (AMD EPYC).", "LDA single points in our DFT code, with a search for lower electronic states (216 atoms): 432 s on 8 vCPUs (AMD EPYC).", "HSE06 relaxation of the unit cell in our DFT code, with starts or steps proposed by the learned potential PET-MAD (4 atoms): 19 s on 8 vCPUs (AMD EPYC).", "HSE06 single points in our DFT code, with a search for lower electronic states (216 atoms): 194 s on one H200."]}